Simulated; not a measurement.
{"material": "PdCu on InGaP₂(110)", "family": "metallic compounds on III–V and II–VI semiconductors", "design": {"semiconductor": "InGaP2", "face": "(110)", "contact": "PdCu"}, "name": "PdCu on InGaP₂(110)", "semiconductor": "InGaP2", "semiconductor_face": "(110)", "contact": "PdCu", "contact_structure": "relaxed from COD 9008813", "contact_space_group": "Pm-3m", "spin": "none, so any magnetic order is left out", "terminating_element": null, "segregated_element": null, "method": "Periodic cells of alternating semiconductor and contact, each with two interfaces and its own orientation of the contact, which takes the strain. The learned potential PET-MAD chose each cell's endings and arrangement. Our DFT code then relaxed all but the semiconductor's middle in r²SCAN (with that build's own PAW datasets, at 480 eV). That build's own runs of the bulk crystals set its energies and levels against tables of the crystals' lattices, energies of formation and HSE06 band edges. Those tables and the comparison with measurements were made beforehand, with older builds of our DFT code. A barrier joins r²SCAN's Fermi level to the bulk's HSE06 band edges through the electrostatic potential in that middle, with spin–orbit coupling in the valence edge. It and the interface energy are means of the cell's two interfaces. The interface energy is against the bulk semiconductor and the strained contact, whose strain energy is the learned potential's, at the chemical potentials given, which are in the middle of any range that is left free, and against the pure element for any added atoms. That with no reservoir has each cell at the potentials that favour it least, of those that the two crystals allow with the difference between the two mixed elements held as given. A relaxation has settled once its forces are under 0.12 eV/Å and the next step promises under 0.03 eV, or once they are under 0.35 eV/Å and two steps have gained under 0.03 eV.", "check_against_measurements": {"summary": "This method failed its comparison with measurements on such contacts. Against 47 published barriers of cleanly laid contacts on III–V crystals, nearly all pure metals and two on an antimony-covered face, it was 0.30 eV off (root mean square), and 0.19 eV too low on average. The difference between two contacts on one crystal was 0.22 eV off, which is worse than the 0.17 eV of predicting none, though the difference between two semiconductors under one metal did beat that. These compounds, the ordered alloys and interface energies are unchecked. So these values are this method's, and aren't known to be a real contact's.", "properties": {}}, "notes": ["with one cell, the barrier is that of the arrangement found, and another search could give a different one", "every interface is clean and at 0 K; the search lets the outer 3 to 4 Å of each crystal mix, which for a reactive metal can take up most or all of the contact, as that may be only 11 Å thick", "the search is short and can miss the lowest arrangement, and the barriers have no image lowering or band bending", "the k-mesh is shifted to leave out the zone's centre, so states at a band's very edge aren't sampled; a negative barrier means that the Fermi level lies in the band, and its size is rough", "VASP supplied the band edges' small steps from the k-mesh to the true extrema, and the spin–orbit shift", "the two mixed elements' chemical potentials differ as the energies of formation of InP and GaP do, or as nearly as the contact allows", "InGaP₂ is an ordered crystal, which stands for the alloy with equal parts"], "electron_barrier_eV": 0.98, "hole_barrier_eV": 0.76, "hse06_band_gap_eV": 1.73, "interface_energy_J_per_m2": 0.0, "interface_energy_with_no_reservoir_J_per_m2": 0.18, "values_are": "means over the cells", "cells_without_a_result": 0, "barrier_standard_error_eV": 0.24, "barrier_standard_error_is": "from the difference between a cell's two interfaces", "chemical_potentials_against_the_elements_eV": {"In": -0.35, "Ga": -0.64, "P": -0.35, "Pd": -0.13, "Cu": -0.13}, "cells": [{"contact_face": "(100)", "contact_strains_percent": [0.7, -4.1], "area_angstrom2": 68.6, "formula": "Cu32Ga20In21P40Pd41", "electron_barrier_eV": 0.98, "hole_barrier_eV": 0.76, "interface_energy_J_per_m2": 0.0, "rough_electron_barriers_at_the_semiconductors_upper_and_lower_faces_from_the_field_in_its_middle_eV": [1.22, 0.74], "k_mesh": [6, 2, 1], "largest_force_eV_per_angstrom": 0.083, "relaxation_settled": true, "thickest_mixed_layer_angstrom": 0.8, "contact_atoms": 73, "contact_atoms_over_3.6_angstrom_from_the_semiconductors": 48, "structure_from_the_learned_potential": {"lattice_angstrom": [[0.0, 5.714, 0.0], [-12.006, 0.0, 0.0], [2.069, -2.576, 41.16]], "species": ["Pd", "Pd", "Pd", "Pd", "Pd", "Pd", "Pd", "Pd", "Cu", "Cu", "Cu", "Cu", "Cu", "Cu", "Cu", "Cu", "Pd", "Pd", "Pd", "Pd", "Pd", "Pd", "Pd", "Pd", "P", "In", "In", "In", "P", "P", "Ga", "P", "P", "P", "Ga", "Ga", "In", "In", "P", "In", "P", "P", "Ga", "P", "Ga", "P", "Ga", "P", "P", "In", "P", "In", "P", "In", "Ga", "P", "Ga", "P", "Ga", "P", "P", "In", "P", "In", "P", "In", "Ga", "P", "Ga", "P", "Ga", "P", "P", "In", "P", "In", "P", "In", "Ga", "P", "Ga", "P", "Ga", "P", "P", "P", "P", "In", "In", "In", "Ga", "Ga", "Ga", "P", "P", "P", "P", "P", "P", "In", "In", "In", "Pd", "Ga", "Ga", "P", "Pd", "Pd", "Pd", "Pd", "Pd", "Pd", "Pd", "Pd", "Cu", "Cu", "Cu", "Cu", "Cu", "Cu", "Cu", "Cu", "Pd", "Pd", "Pd", "Pd", "Pd", "Pd", "Pd", "Pd", "Cu", "Cu", "Cu", "Cu", "Cu", "Cu", "Cu", "Cu", "Pd", "Pd", "Pd", "Pd", "Pd", "Pd", "Pd", "Pd", "Cu", "Cu", "Cu", "Cu", "Cu", "Cu", "Cu", "Cu"], "cartesian_positions_angstrom": [[-1.476, 3.562, -17.238], [-10.508, 3.562, -17.223], [-10.502, 0.734, -17.239], [-1.483, 0.733, -17.25], [-4.574, 3.567, -16.803], [-7.423, 3.568, -16.798], [-4.577, 0.718, -16.835], [-7.419, 0.718, -16.831], [-12.002, 5.009, -15.758], [-12.003, 2.153, -15.669], [-2.845, 5.006, -15.6], [-9.145, 5.01, -15.587], [-2.842, 2.144, -15.556], [-9.147, 2.142, -15.544], [-5.995, 4.991, -15.171], [-5.996, 2.13, -15.19], [-1.358, 0.689, -14.006], [-10.64, 0.692, -14.002], [-10.643, 3.631, -13.976], [-1.353, 3.631, -13.975], [-4.206, 0.681, -13.815], [-7.783, 0.684, -13.81], [-7.802, 3.568, -13.791], [-4.188, 3.568, -13.794], [-12.001, 5.036, -12.654], [-5.992, 2.158, -12.369], [-9.434, 2.196, -12.195], [-2.557, 2.192, -12.196], [-7.124, 4.968, -12.084], [-4.86, 4.968, -12.084], [0.003, 5.628, -10.232], [-9.936, 1.194, -9.985], [-2.055, 1.196, -9.983], [-5.995, 1.491, -9.91], [-7.849, 5.724, -9.897], [-4.143, 5.724, -9.895], [-10.019, 2.834, -8.035], [-1.978, 2.836, -8.033], [0.005, 4.409, -8.108], [-5.999, 2.947, -7.897], [-8.023, 4.4, -7.967], [-3.975, 4.399, -7.966], [-8.004, 0.0, -6.003], [-10.005, 1.308, -6.003], [-4.002, 0.0, -6.003], [-6.003, 1.308, -6.003], [-0.0, 0.0, -6.003], [-2.001, 1.308, -6.003], [-8.004, 4.406, -4.002], [-10.005, 2.857, -4.002], [-4.002, 4.406, -4.002], [-6.003, 2.857, -4.002], [-0.0, 4.406, -4.002], [-2.001, 2.857, -4.002], [-8.004, 0.0, -2.001], [-10.005, 1.308, -2.001], [-4.002, 0.0, -2.001], [-6.003, 1.308, -2.001], [-0.0, 0.0, -2.001], [-2.001, 1.308, -2.001], [-8.004, 4.406, 0.0], [-10.005, 2.857, 0.0], [-4.002, 4.406, 0.0], [-6.003, 2.857, 0.0], [-0.0, 4.406, 0.0], [-2.001, 2.857, 0.0], [-8.004, 0.0, 2.001], [-10.005, 1.308, 2.001], [-4.002, 0.0, 2.001], [-6.003, 1.308, 2.001], [-0.0, 0.0, 2.001], [-2.001, 1.308, 2.001], [-8.004, 4.406, 4.002], [-10.005, 2.857, 4.002], [-4.002, 4.406, 4.002], [-6.003, 2.857, 4.002], [-0.0, 4.406, 4.002], [-2.001, 2.857, 4.002], [-8.004, 0.0, 6.003], [-10.005, 1.308, 6.003], [-4.002, 0.0, 6.003], [-6.003, 1.308, 6.003], [-0.0, 0.0, 6.003], [-2.001, 1.308, 6.003], [-4.008, 4.362, 7.925], [-8.012, 4.374, 7.93], [-11.999, 4.383, 7.968], [-1.999, 2.832, 8.056], [-6.012, 2.816, 8.072], [-10.006, 2.821, 8.083], [-4.021, 5.651, 9.887], [-8.024, 5.681, 9.882], [-12.004, 5.721, 9.914], [-2.013, 1.244, 10.049], [-6.016, 1.241, 10.086], [-10.009, 1.312, 10.158], [-3.997, 4.111, 11.669], [-8.049, 4.15, 11.683], [-11.965, 4.269, 11.805], [-1.989, 2.567, 12.252], [-6.0, 2.546, 12.343], [-9.889, 2.229, 12.663], [-9.932, 4.958, 12.967], [-3.979, 5.359, 13.586], [-7.168, 5.283, 13.499], [-0.578, 5.199, 13.677], [-2.149, 1.043, 14.48], [-5.64, 1.11, 14.646], [-11.299, 1.067, 14.721], [-2.183, 3.845, 14.77], [-8.553, 1.1, 14.788], [-5.608, 3.836, 14.857], [-11.341, 3.812, 15.056], [-8.53, 3.823, 15.059], [-3.867, 5.375, 16.13], [-3.826, 2.344, 16.102], [-7.055, 5.379, 16.448], [-0.819, 5.389, 16.475], [-0.829, 2.321, 16.485], [-9.931, 5.394, 16.544], [-7.063, 2.358, 16.517], [-9.944, 2.324, 16.618], [-5.328, 3.858, 17.685], [-2.48, 3.858, 17.735], [-5.327, 1.002, 17.784], [-8.465, 3.871, 18.077], [-11.412, 3.861, 18.072], [-2.497, 0.995, 17.872], [-8.443, 0.986, 18.188], [-11.424, 0.99, 18.19], [-3.941, 2.49, 19.389], [-1.106, 2.481, 19.441], [-9.933, 2.463, 19.72], [-6.718, 2.477, 19.387], [-3.943, 5.223, 19.394], [-1.112, 5.23, 19.447], [-9.937, 5.25, 19.73], [-6.705, 5.238, 19.394], [-2.535, 1.002, 20.999], [-11.654, 1.002, 21.043], [-8.187, 1.001, 21.017], [-5.333, 1.003, 21.0], [-2.539, 3.851, 21.083], [-11.653, 3.853, 21.072], [-8.186, 3.855, 21.038], [-5.333, 3.85, 21.081], [-3.934, 2.391, 22.709], [-1.148, 2.404, 22.67], [-9.909, 2.42, 22.351], [-6.716, 2.405, 22.672], [-3.934, 5.318, 22.7], [-1.156, 5.308, 22.657], [-9.91, 5.294, 22.337], [-6.706, 5.308, 22.66]]}, "structure_relaxed_in_r2scan": {"lattice_angstrom": [[0.0, 5.714, 0.0], [-12.006, 0.0, 0.0], [2.07, -2.557, 41.096]], "species": ["Pd", "Pd", "Pd", "Pd", "Pd", "Pd", "Pd", "Pd", "Cu", "Cu", "Cu", "Cu", "Cu", "Cu", "Cu", "Cu", "Pd", "Pd", "Pd", "Pd", "Pd", "Pd", "Pd", "Pd", "P", "In", "In", "In", "P", "P", "Ga", "P", "P", "P", "Ga", "Ga", "In", "In", "P", "In", "P", "P", "Ga", "P", "Ga", "P", "Ga", "P", "P", "In", "P", "In", "P", "In", "Ga", "P", "Ga", "P", "Ga", "P", "P", "In", "P", "In", "P", "In", "Ga", "P", "Ga", "P", "Ga", "P", "P", "In", "P", "In", "P", "In", "Ga", "P", "Ga", "P", "Ga", "P", "P", "P", "P", "In", "In", "In", "Ga", "Ga", "Ga", "P", "P", "P", "P", "P", "P", "In", "In", "In", "Pd", "Ga", "Ga", "P", "Pd", "Pd", "Pd", "Pd", "Pd", "Pd", "Pd", "Pd", "Cu", "Cu", "Cu", "Cu", "Cu", "Cu", "Cu", "Cu", "Pd", "Pd", "Pd", "Pd", "Pd", "Pd", "Pd", "Pd", "Cu", "Cu", "Cu", "Cu", "Cu", "Cu", "Cu", "Cu", "Pd", "Pd", "Pd", "Pd", "Pd", "Pd", "Pd", "Pd", "Cu", "Cu", "Cu", "Cu", "Cu", "Cu", "Cu", "Cu"], "cartesian_positions_angstrom": [[-1.526, 3.552, -17.175], [-10.454, 3.554, -17.177], [-10.444, 0.724, -17.172], [-1.536, 0.724, -17.17], [-4.559, 3.558, -16.847], [-7.444, 3.557, -16.852], [-4.555, 0.713, -16.848], [-7.446, 0.714, -16.854], [-11.994, 4.992, -15.789], [-11.994, 2.156, -15.687], [-2.907, 4.984, -15.545], [-9.083, 4.986, -15.537], [-2.903, 2.15, -15.523], [-9.088, 2.15, -15.515], [-6.005, 4.977, -15.249], [-6.003, 2.14, -15.255], [-1.353, 0.688, -14.06], [-10.639, 0.688, -14.053], [-10.645, 3.626, -14.005], [-1.348, 3.624, -14.011], [-4.278, 0.678, -13.817], [-7.718, 0.679, -13.807], [-7.746, 3.56, -13.772], [-4.253, 3.561, -13.784], [-12.004, 5.03, -12.707], [-5.995, 2.166, -12.318], [-9.45, 2.164, -12.246], [-2.55, 2.162, -12.255], [-7.109, 4.968, -12.059], [-4.879, 4.967, -12.062], [0.004, 5.635, -10.267], [-9.942, 1.203, -10.002], [-2.054, 1.208, -10.007], [-5.996, 1.478, -9.872], [-7.864, 5.735, -9.879], [-4.129, 5.737, -9.881], [-10.032, 2.834, -8.038], [-1.968, 2.834, -8.038], [0.003, 4.421, -8.121], [-5.999, 2.96, -7.885], [-8.031, 4.394, -7.957], [-3.968, 4.395, -7.958], [-8.004, 0.0, -6.003], [-10.005, 1.308, -6.003], [-4.002, 0.0, -6.003], [-6.003, 1.308, -6.003], [0.0, 0.0, -6.003], [-2.001, 1.308, -6.003], [-8.004, 4.406, -4.002], [-10.005, 2.857, -4.002], [-4.002, 4.406, -4.002], [-6.003, 2.857, -4.002], [0.0, 4.406, -4.002], [-2.001, 2.857, -4.002], [-8.004, 0.0, -2.001], [-10.005, 1.308, -2.001], [-4.002, 0.0, -2.001], [-6.003, 1.308, -2.001], [0.0, 0.0, -2.001], [-2.001, 1.308, -2.001], [-8.004, 4.406, 0.0], [-10.005, 2.857, 0.0], [-4.002, 4.406, 0.0], [-6.003, 2.857, 0.0], [0.0, 4.406, 0.0], [-2.001, 2.857, 0.0], [-8.004, 0.0, 2.001], [-10.005, 1.308, 2.001], [-4.002, 0.0, 2.001], [-6.003, 1.308, 2.001], [0.0, 0.0, 2.001], [-2.001, 1.308, 2.001], [-8.004, 4.406, 4.002], [-10.005, 2.857, 4.002], [-4.002, 4.406, 4.002], [-6.003, 2.857, 4.002], [0.0, 4.406, 4.002], [-2.001, 2.857, 4.002], [-8.004, 0.0, 6.003], [-10.005, 1.308, 6.003], [-4.002, 0.0, 6.003], [-6.003, 1.308, 6.003], [0.0, 0.0, 6.003], [-2.001, 1.308, 6.003], [-4.005, 4.352, 7.916], [-8.014, 4.372, 7.937], [-11.992, 4.382, 7.981], [-1.989, 2.83, 8.063], [-6.014, 2.816, 8.075], [-10.004, 2.812, 8.094], [-4.017, 5.642, 9.876], [-8.023, 5.676, 9.899], [-11.996, 5.71, 9.944], [-2.007, 1.239, 10.064], [-6.011, 1.237, 10.084], [-10.005, 1.314, 10.186], [-3.99, 4.1, 11.644], [-7.994, 4.141, 11.7], [-12.005, 4.296, 11.883], [-2.004, 2.55, 12.289], [-5.965, 2.516, 12.367], [-9.856, 2.273, 12.705], [-9.898, 5.016, 12.941], [-3.99, 5.318, 13.58], [-7.151, 5.281, 13.54], [-0.668, 5.227, 13.744], [-2.226, 1.048, 14.557], [-5.586, 1.096, 14.668], [-11.319, 1.037, 14.721], [-2.24, 3.843, 14.798], [-8.548, 1.08, 14.813], [-5.575, 3.827, 14.862], [-11.35, 3.794, 14.964], [-8.52, 3.806, 15.038], [-3.904, 5.354, 16.193], [-3.869, 2.375, 16.192], [-7.029, 5.362, 16.429], [-0.802, 5.358, 16.457], [-0.821, 2.36, 16.452], [-9.946, 5.356, 16.526], [-7.03, 2.374, 16.482], [-9.964, 2.356, 16.597], [-5.371, 3.868, 17.747], [-2.446, 3.866, 17.76], [-5.366, 1.005, 17.807], [-8.446, 3.872, 18.04], [-11.431, 3.864, 18.056], [-2.455, 0.999, 17.833], [-8.437, 0.994, 18.113], [-11.434, 0.997, 18.134], [-3.922, 2.464, 19.359], [-1.068, 2.459, 19.449], [-9.928, 2.455, 19.654], [-6.779, 2.46, 19.414], [-3.923, 5.262, 19.367], [-1.072, 5.263, 19.463], [-9.93, 5.265, 19.662], [-6.77, 5.263, 19.43], [-2.53, 1.012, 20.981], [-11.593, 1.005, 21.025], [-8.256, 1.006, 21.009], [-5.326, 1.012, 20.971], [-2.529, 3.858, 21.022], [-11.6, 3.857, 21.038], [-8.249, 3.857, 21.021], [-5.325, 3.857, 21.014], [-3.93, 2.425, 22.645], [-1.111, 2.423, 22.586], [-9.921, 2.438, 22.398], [-6.74, 2.424, 22.576], [-3.93, 5.3, 22.64], [-1.121, 5.302, 22.57], [-9.92, 5.288, 22.394], [-6.733, 5.302, 22.558]]}}], "notes_on_the_results": {"notes": ["the search could add or remove atoms at the chemical potentials given, as if from a reservoir, and the interface energy includes what that gained; had the two crystals been their only source, with pure elements left over or the alloy's proportions shifted, the same cells would give 0.18 J/m², or less if those elements reacted in turn"]}, "run_times": ["structure search with the learned potential PET-MAD, 3 runs (100 to 166 atoms): 664 to 894 s each on 16 vCPUs (AMD EPYC).", "r²SCAN relaxation of a contact's cell in our DFT code (154 atoms): 155 s on 16 vCPUs (Intel Xeon).", "r²SCAN single point of a contact's cell in our DFT code (154 atoms): 89 s on 32 vCPUs (Intel Xeon).", "r²SCAN single point of the bulk semiconductor in our DFT code (4 atoms): 4 s on 16 vCPUs (AMD EPYC).", "r²SCAN single points of the bulk references in our DFT code, 7 runs (1 to 4 atoms): 3 to 11 s each on 8 vCPUs (AMD EPYC, Intel Xeon)."]}